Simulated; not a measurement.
{"formula": "SrZr4(AsO4)6", "space_group": "R-3", "property": "point defect", "of": {"defect": "Li on Sr's site"}, "method": {"name": "HSE06 supercell at one k-point, with the atoms held where r²SCAN left them after a search in PBEsol, and corrected for its size", "program": "VASP 6.6.1, with our DFT code for the band gap and the permittivities, and pydefect 0.10.1 for the correction", "known_error": "Only two deep acceptors' levels were checked, which were 0.06 and 0.13 eV deeper than measured; it binds localised holes less deeply than our study in r²SCAN, by up to 2 eV in the widest gaps."}, "notes": ["Charges from +3 to −1 were calculated, in a supercell of 105 atoms whose images lie 9.6 Å apart. There, at one mean-value k-point, away from Γ, VASP relaxed 17 defect structures with PBEsol, and then, with r²SCAN, the best at each charge that the defect held. A relaxation stops, often at its first step in the second functional, once it is predicted to gain under 4 meV more in the first or 8 meV in the second, and that gain is counted. One that runs out of steps may have up to 50 meV left. The size correction (after Kumagai and Oba) uses a static permittivity of 9.4 to 12.5 by axis.", "The remaining notes are on the crystal's structure and ground state.", "The gap in r²SCAN is typically 20 to 30% too narrow, by our tests."], "caution": "Some of these results are doubtful; see the notes after them.", "structure": {"cell": {"a": 8.992, "c": 24.056}, "sites": [["Sr", "3a", 0, 0, 0], ["Zr", "6c", 0, 0, 0.1469], ["Zr", "6c", 0, 0, 0.3561], ["As", "18f", 0.0073, 0.287, 0.7477], ["O", "18f", 0.0131, 0.1811, 0.0862], ["O", "18f", 0.0019, 0.8111, 0.192], ["O", "18f", 0.0727, 0.2191, 0.4016], ["O", "18f", 0.0805, 0.216, 0.696]], "relaxed_in": "r²SCAN", "starting_structure": "a calculated one from the Materials Project"}, "values": {"host_band_gap_eV": 6.4, "stable_charges": null, "transition_levels": [{"charges": "+2/-1", "above_valence_band_eV": null, "below_conduction_band_eV": null}]}, "ground_state": {"method": "r²SCAN", "program": "our DFT code", "energy_above_hull_meV_per_atom": 0, "magnetic_order": "none"}, "notes_on_the_results": {"notes": ["VASP then ran HSE06 on four of the defect's structures and on the perfect cell, with the atoms held. Those are the states that were stable in r²SCAN or might become so, and the hybrid hasn't tested any other charge. The valence-band top is the perfect cell's highest level, moved by r²SCAN's step from its k-point to the true top, and the gap of 6.4 eV is HSE06's by our DFT code.", "The study in r²SCAN has these doubts. The closed shell at a charge of +1 came out unstable beside a stable open one, from whose structure it wasn't started. So a lower form or spin of it may have been missed, and its energy and levels aren't settled. By this method a hole also traps itself in the perfect crystal, by 1.08 eV, so no more than the rest of its depth binds it to the defect. The hybrid ran only on its structures, so a level beside a charge of +1 isn't settled here either.", "As the Fermi level rises through the gap, the defect's charge seems to go from +2 to −1. (+2/−1) isn't settled, and came out 1.16 eV above the valence-band top and 5.25 eV below the conduction-band bottom. It takes more than one electron at once (negative U), and there the charge +1 lies 0.32 eV higher and 0 lies 0.34 eV higher.", "Counting from the valence-band top, the study from r²SCAN's energies, in the same gap, has (+2/0) unsettled at 0.92 eV; (0/−1) at 1.53 eV. That study's energy at a charge of 0 isn't plain r²SCAN's, whose self-interaction tends to spread a carrier. The trapped hole's energy is taken from its orbital, as calculated in the same structure without that carrier. Not all of that study's levels are settled.", "At a charge of −1, it has 5 O at 2.04 to 2.67 Å, where Sr had 6 O at 2.60 Å (of which 3 O are now 3.77 to 4.15 Å away), and lies 1.9 Å off the site. At a charge of +2, with one unpaired electron and 95% of the atoms' spin on two O, it has 4 O at 2.07 to 2.24 Å, where Sr had 6 O at 2.60 Å (of which 4 O are now 3.37 to 4.46 Å away), and lies 2.2 Å off the site, and one O atom has moved 1.7 Å off its site, and two O have formed a bond of 1.36 Å.", "At a charge of +2, HSE06 leaves a force of 1.4 eV/Å, net of any in the perfect cell, on an atom, so that state might gain up to some tenths of an eV by relaxing. With self-interaction taken out, the study in r²SCAN traps a hole 1.53 eV from the valence-band top, at a charge of 0. Methods can differ by half an eV or more on such a carrier, even on one structure.", "At a charge of +2 it has moved so far that it is really an interstitial beside a vacancy. Only the nearest neighbours are listed, so longer bonds may be left out.", "HSE06 often makes so wide a gap too narrow, by a few tenths of an eV or, in the widest, by over 2 eV, so levels may lie further from one edge or both than is given, and one just inside the true gap may be missed."]}, "run_times": {"this_property": ["Our DFT code, r²SCAN single point (35 atoms, 16 k-points): 10 s on 4 vCPUs (AMD EPYC).", "Our DFT code, HSE06 single point with band energies (35 atoms, 16 k-points, bands at 2 k-points): 2.6 min on 16 vCPUs (AMD EPYC).", "Our DFT code, r²SCAN single point with band energies (35 atoms, 50 k-points, bands at 4 k-points): 12 s on 16 vCPUs (AMD EPYC).", "Our DFT code, r²SCAN DFPT Γ-point phonons, permittivity and Born charges with their ground state (35 atoms, 16 k-points, further k-points of its own for the field's response): 83 s on 16 vCPUs (AMD EPYC).", "pydefect, finite-size charge corrections, 33 runs: 2 to 4 s each on 4 vCPUs, summing to 91 s.", "Its runs, timed or not, include those on the perfect crystal, and the semilocal search for the defect's structures."]}}